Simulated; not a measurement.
{"formula": "CaSnN2", "space_group": "I-42d", "property": "relaxed structure and formation energy", "method": {"name": "r²SCAN", "program": "dft", "known_error": "On compounds other than oxides and halides in our tests, it missed measured formation enthalpies by 0.06 eV per atom and volumes by 1.6% on average. Its competing phases and elements may have used any of our builds. Put on one zero, their energies agreed within 0.13 meV per atom in nine of ten, but about one magnetic run in fifty ended in another state."}, "notes": ["A learned potential took the relaxation's first steps, and DFT finished it. No distortion of lower symmetry was looked for, except any that an order of spins or orbitals brings, so the crystal may be unstable against one.", "The values with spin–orbit coupling rest on a further run, with no atom moved. All the others leave it out.", "The hull is built from a list of measured and predicted phases of these elements, in the same method. Most of those were relaxed by a learned potential and then loosely by DFT, which in a few left the potential's cell as it was.", "The formation energy is relative to fcc Ca, grey Sn and N₂ molecules.", "The gap in r²SCAN is typically 20 to 30% too narrow, by our tests."], "caution": "Some of these results are doubtful; see the notes after them.", "values": {"formation_energy_eV_per_atom": -0.556, "energy_above_hull_meV_per_atom": 48, "cohesive_energy_eV_per_atom": 4.29, "band_gap_eV": 1.71, "gap_is_direct": true, "least_direct_gap_eV": 1.71, "density_g_per_cm3": 4.91, "volume_Å3_per_atom": 15.78, "magnetic_order": "none", "formation_energy_with_spin_orbit_eV_per_atom": -0.553, "band_gap_with_spin_orbit_eV": 1.71, "least_direct_gap_with_spin_orbit_eV": 1.71, "dimensions_of_bonding": 3, "is_polar": false, "nearest_neighbours_Å": {"Sn–N": 2.07, "Ca–N": 2.4}, "neighbours": {"Ca": "4 N at 2.40 Å [CaN₄, with angles of 100 and 131°]", "Sn": "4 N at 2.07 Å [SnN₄ tetrahedron, angles 103 to 123°]", "N": "2 Sn at 2.07 Å (113° apart) and 2 Ca at 2.40 Å"}, "shortest_distances_of_other_pairs_Å": {"Ca–Ca": 3.45, "Ca–Sn": 3.45, "Sn–Sn": 3.45}, "lowest_mixture_of_other_formulas": [{"formula": "Ca2SnN2", "space_group": "Cmce", "share_of_atoms": 0.625, "formation_energy_eV_per_atom": -0.824, "structure_is_from": "the Materials Project"}, {"formula": "N2", "space_group": "Pa-3", "share_of_atoms": 0.25, "formation_energy_eV_per_atom": -0.016, "structure_is_from": "the Materials Project"}, {"formula": "Sn", "share_of_atoms": 0.125}], "energy_above_that_mixture_meV_per_atom": -37}, "measured": ["Measured on CaSnN2 (R-3m): band gap 2.3 eV (UV-vis diffuse reflectance)."], "structure": {"cell": {"a": 5.647, "c": 7.919}, "sites": [["Ca", "4a", 0, 0, 0], ["Sn", "4b", 0, 0, 0.5], ["N", "8d", 0.2964, 0.25, 0.125]], "relaxed_in": "r²SCAN", "before_relaxation": {"source": "a calculated one from the Alexandria database", "space_group": "I-42d", "cell": {"a": 5.649, "c": 8.203}, "sites": [["Ca", "4a", 0, 0, 0], ["Sn", "4b", 0, 0, 0.5], ["N", "8d", 0.2945, 0.25, 0.125]]}}, "notes_on_the_results": {"notes": ["In a separate calculation of its elastic constants at 0 K, a strain lowered the structure's energy, so it came out mechanically unstable. These values are for it undistorted.", "Through its 4 N, Ca shares corners with 4 Ca (Ca–N–Ca 92°) and 8 Sn. Through its 4 N, Sn shares corners with 8 Ca and 4 Sn (Sn–N–Sn 113°).", "The crystal lies 48 meV per atom above another structure of this formula, one from Alexandria in space group R-3m. That structure has a formation energy of −0.604 eV per atom and 13.1 Å³ per atom, and is listed with 4 atoms in its primitive cell. On its own mesh of k-points, that structure's gap is 2.1 eV in r²SCAN.", "No moments survive from a start with parallel spins.", "The band gap is direct, at Γ."]}, "run_times": {"relaxation_and_ground_state": ["The learned potential PET-MAD, first guess at the structure, which DFT may not use (8 atoms): 9 s on 4 vCPUs (Intel Xeon).", "r²SCAN single point, 3 runs (8 atoms): from 5 s (75 k-points) to 12 s (7×7×7 k-mesh) on 4 vCPUs (Intel Xeon), summing to 26 s.", "r²SCAN relaxation (8 atoms, 75 k-points, 6 steps): 9 s on 4 vCPUs (Intel Xeon).", "r²SCAN single point with band energies, 2 runs (8 atoms, 75 k-points): 5 s (bands at 3 k-points) and 10 s (bands at 61 k-points) on 4 vCPUs (Intel Xeon).", "r²SCAN+SOC single point with band energies (8 atoms, 75 k-points, bands at 8 k-points): 11 s on 4 vCPUs (Intel Xeon).", "Together these used 4.7 vCPU-minutes."]}}